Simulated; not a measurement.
{"formula": "BaAl(BO3)F2", "space_group": "P-62c", "property": "point defect", "of": {"defect": "N on O's site"}, "method": {"name": "r²SCAN supercell at one k-point, searched from several starting structures in PBEsol, corrected for its size, and set against HSE06's band edges", "program": "VASP 6.6.1, with our DFT code for the band edges and the permittivity, and pydefect 0.10.1 for the correction", "known_error": "Twenty-four acceptors' levels were 0.26 eV from measured ones on average, and mostly too deep; formation energies were 0.5 eV off for Schottky and Frenkel pairs, nearly all in halides, and a like calculation of neutral oxygen vacancies was 0.8 eV off."}, "notes": ["Charges from +3 to −1 were calculated, in a supercell of 64 atoms whose images lie 9.8 Å apart. There, at one mean-value k-point, away from Γ, VASP relaxed 15 defect structures with PBEsol, and then, with r²SCAN, the best at each charge that the defect held. A relaxation stops, often at its first step in the second functional, once it is predicted to gain under 4 meV more in the first or 8 meV in the second, and that gain is counted. One that runs out of steps may have up to 50 meV left. The size correction (after Kumagai and Oba) uses a static permittivity of 8.7 to 9.3 by axis.", "Only the nearest neighbours are listed, so longer bonds may be left out.", "The remaining notes are on the crystal's structure and ground state.", "The gap in r²SCAN is typically 20 to 30% too narrow, by our tests."], "caution": "Some of these results are doubtful; see the notes after them.", "structure": {"cell": {"a": 4.887, "c": 9.373}, "sites": [["Ba", "2a", 0, 0, 0], ["Al", "2c", "1/3", "2/3", 0.25], ["B", "2d", "2/3", "1/3", 0.25], ["O", "6h", 0.3829, 0.0555, 0.25], ["F", "4f", "1/3", "2/3", 0.0538]], "relaxed_in": "r²SCAN", "starting_structure": "a measured one from the Crystallography Open Database"}, "values": {"stable_charges": null, "transition_levels": null, "formation_energy_with_fermi_level_at_valence_band_top_eV": null, "formation_energy_with_fermi_level_in_mid_gap_eV": null}, "ground_state": {"method": "r²SCAN", "program": "our DFT code", "energy_above_hull_meV_per_atom": 0, "magnetic_order": "none"}, "notes_on_the_results": {"notes": ["The band edges are HSE06's, by our DFT code, 8.3 eV apart. Aligned by the mean electrostatic potential, HSE06's valence-band top lies 0.91 eV below r²SCAN's, and its conduction-band bottom 0.21 eV above r²SCAN's, whose gap is 7.18 eV with the supercell's settings. Unless it is said below, a deep level stays put while those edges move, so its depth changes by that edge's shift.", "The defect's levels aren't settled, since at a charge of +3 a run didn't finish or didn't settle.", "The study goes on without counting those runs of the defect, so none of the numbers below is settled. As the Fermi level rises through the gap, the defect's charge goes from +2 to +1, then 0, then −1. (+2/+1) lies 0.68 eV above the valence-band top and 7.62 eV below the conduction-band bottom. (+1/0) lies 1.28 eV above the valence-band top and 7.02 eV below the conduction-band bottom. (0/−1) lies 3.50 eV above the valence-band top and 4.81 eV below the conduction-band bottom. A missing state could only deepen the acceptor level.", "At a charge of −1, it has 1 B at 1.38 Å and 1 Al at 1.80 Å, where O had 1 B at 1.37 Å and 1 Al at 1.79 Å. At a charge of 0, with one unpaired electron and 76% of the atoms' spin on one N, it has 1 B at 1.43 Å and 1 Al at 1.86 Å, where O had 1 B at 1.37 Å and 1 Al at 1.79 Å. At a charge of +1, it has 1 B at 1.49 Å, 1 F at 1.61 Å and 1 Al at 1.88 Å, where O had 1 B at 1.37 Å and 1 Al at 1.79 Å, and lies 0.5 Å off the site. At a charge of +2, with one unpaired electron and 70% of the atoms' spin on one N, it has 1 F at 1.42 Å, 1 B at 1.57 Å and 1 Al at 1.91 Å, where O had 1 B at 1.37 Å and 1 Al at 1.79 Å, and lies 0.6 Å off the site, and one F atom has moved 0.8 Å towards the defect's site.", "Formation energy, not settled: 2.34 eV with the Fermi level in mid-gap (1.04 eV at the valence-band top and −1.81 eV at the conduction-band bottom), under the conditions of growth that favour the defect most, with chemical potentials, counted from the elements at 0 K, of −1.03 eV for N and −3.37 eV for O, in equilibrium with N₂ gas at 1000 K and 1 bar, solid BaF₂ from the Materials Project, solid Al₂O₃ from the Materials Project and solid BN from the Materials Project. Where the energy is below zero, the defect would form until it had moved the Fermi level.", "At a charge of 0 the defect can capture an electron from the conduction-band bottom, which frees 4.81 eV. Its luminescence isn't settled, since its levels aren't, so these numbers are only for information. The atoms then move, by 3.3 amu^½ Å in mass-weighted distance, and give 1.57 eV to phonons, so the emission peaks at 3.24 eV. Of that relaxation, 0.60 eV is the correction for the cell's size, mostly for the ions' polarisation beyond it. The motion and its forces are only those within the cell. By the forces that set off that motion, the phonons' mean energy is 85 meV, and so the Huang–Rhys factor is 18. That makes the band 0.86 eV wide at half its height in the cold, and 0.89 eV at 300 K. The two states' parabolas cross 1.7 eV up, which is the classical barrier to capture without light. Any error in HSE06's gap passes into these energies.", "At a charge of +3 at least one starting structure didn't settle, or rearranged the whole cell, and is left out.", "The remaining notes are on the crystal's structure and ground state.", "The crystal's relaxation began in space group P-6 with 16 atoms in the primitive cell, and ended within 0.03 Å of the higher symmetry of space group P-62c."]}, "run_times": {"this_property": ["Our DFT code, r²SCAN single point (16 atoms, 75 k-points): 14 s on 4 vCPUs (AMD EPYC).", "Our DFT code, HSE06 single point with band energies (16 atoms, 32 k-points, bands at 2 k-points): 30 s on 16 vCPUs (AMD EPYC).", "Our DFT code, r²SCAN single point with band energies (16 atoms, 108 k-points, bands at 4 k-points): 13 s on 4 vCPUs (AMD EPYC).", "Our DFT code, r²SCAN DFPT Γ-point phonons, permittivity and Born charges with their ground state (16 atoms, 75 k-points, further k-points of its own for the field's response): 26 s on 16 vCPUs (AMD EPYC).", "pydefect, finite-size charge corrections, 18 runs: 2 to 4 s each on 4 vCPUs (AMD EPYC), summing to 55 s.", "Its runs, timed or not, include those on the perfect crystal, and any on an element, but not those behind its hull of competing phases."]}}